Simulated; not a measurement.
{"material": "amorphous SiO₂/largely crystalline HfO₂ with an oxide layer of 75% V and 25% Sc", "family": "dipole layers between amorphous silica and largely crystalline hafnia", "design": {"dopant": "V", "codopant": "Sc", "share": 25}, "added_cations_1e14_per_cm2": {"Sc": 1.81, "V": 5.44}, "method": "Learned potentials made this structure. NEP89 quenched the two films, and PET-MAD relaxed them, and then, with every mass set to 25 u, melted the middle of the stack at 5000 K, held it at 3200 K for 4.5 ps, cooled it to 1400 K in 9 ps and then to 100 K, and relaxed it. r²SCAN at 500 eV (PAW, Γ point, dipole correction) then relaxed it for up to 12 steps, towards 0.12 eV/Å. Atoms tagged 0 stayed where the potentials put them, and those tagged 2 moved as one body. The undoped stacks' and crystalline oxides' values were calculated beforehand in the DFT code, with the same PAW files. A threshold shift is the vacuum step of a blank, which is the same stack with a layer of HfO₂, less this stack's.", "check_against_measurements": "This method missed its check: for six elements, differences between mean shifts were 0.32 V off, where 0.25 was allowed and predicting no change gives 0.44. That supports a large change's direction, and not its size. The other quantities are unchecked. Measured with Sc alone, in other stacks: −0.05 V for a whole film of its oxide, with fixed charge taken out (Adachi et al., ECS Transactions 11(4), 157, 2007). No measured shift was compared for V.", "limits": "There is no silicon channel, gate metal or fixed charge, and the layer was put at the interface by hand. The potentials have no explicit long-range electrostatics. PET-MAD's energies favour large dipoles more than r²SCAN's do, so it probably exaggerates differences between layers. The slab's free faces can set its gap. The melt's height is fixed by an assumed volume for each oxide, which the added thickness mostly repeats.", "note": "This is one small glass. Its step scatters from glass to glass by 0.6 to 1.2 V, depending on the layer, so only the mean of many is a prediction. A state's shares are as the DFT code divides it among the atoms, and another division would give other shares.", "zero_of_the_shifts": "The blank only adds HfO₂ to HfO₂, which should shift nothing, yet its vacuum step lies 0.26 ± 0.05 V from that of the stack with no layer, for an unknown cause. So the zero of these shifts is unsure by about that much, and those from the blank were mostly more negative than the measured ones. This layer's mean shift is negative from the blank and positive from the stack with no layer, so the calculation doesn't show which way it moves a threshold.", "threshold_shift_of_all_cells_V": {"mean": -0.127, "standard_error": 0.072, "cells": 121, "mean_from_the_stack_with_no_layer": 0.141}, "r2SCAN": {"vacuum_step_hafnia_less_silica_eV": -2.897, "slab_gap_eV": 0.541, "highest_filled_state_shares": {"Si": 0.05, "O": 0.95, "Hf": 0.0, "V": 0.0, "Sc": 0.0}, "lowest_empty_state_shares": {"Si": 0.0, "O": 0.2, "Hf": 0.04, "V": 0.76, "Sc": 0.0}, "threshold_shift_V": 1.114, "largest_force_left_eV_per_angstrom": 0.082, "dopants": {"Sc": {"effective_coordination_number": 4.23, "oxygen_bond_angstrom": 2.044, "share_of_its_oxygens_on_Si": 0.33, "share_of_its_oxygens_on_Hf": 0.33}, "V": {"effective_coordination_number": 3.88, "oxygen_bond_angstrom": 1.721, "share_of_its_oxygens_on_Si": 0.17, "share_of_its_oxygens_on_Hf": 0.54}}, "Si_O_Si_bridges": 45, "oxygens_on_one_Si": 7, "O_O_bonds": 0}, "structure_from_the_learned_potentials": {"cell_angstrom": [10.5, 10.5, 30.0], "elements": "Si Si Si O O Si O Si O O O O O Si O Si O Si O O O Si O O Si O O O O O Si Si Si O Si Si O Si O O O O Si O Si O O O O O Si Si O O O Si Si O O O Si O O Si O O O O O O O O O O Hf O Hf Hf Hf O O Hf O O O O O O Hf Hf O Hf Hf O O Hf Hf O O Hf Hf Hf O O O Hf O Hf O Hf Hf O O O O O Hf O O Hf O O O O O O O O O O Hf O O O O O Hf O O Hf O O O Hf V O O V O O O O V O V O V O O O O O Sc V Sc O O O O O", "tags": "01111111100001010101110111110010001100111110011111000000000100001001011121112222112112211221212212122121211122121112112211112121121122212122222111111111111111111111111111", "positions_angstrom": [[6.223, 4.49, 6.682], [5.526, 4.626, 9.492], [8.659, 2.272, 11.02], [2.928, 3.801, 13.919], [9.375, 6.64, 13.009], [2.545, 5.425, 9.942], [1.157, 4.658, 9.556], [1.894, 0.788, 13.749], [3.03, 2.705, 16.672], [4.187, 0.811, 6.031], [7.568, 8.087, 6.133], [6.368, 3.982, 8.21], [7.666, 4.291, 5.934], [5.492, 5.991, 13.893], [9.73, 7.758, 7.614], [4.418, 0.773, 12.138], [4.166, 2.169, 8.225], [9.716, 0.103, 13.004], [9.373, 4.705, 7.868], [9.585, 1.366, 11.983], [4.621, 9.732, 12.596], [4.172, 8.287, 11.955], [4.89, 8.663, 6.486], [0.314, 1.894, 16.648], [9.193, 7.778, 11.878], [6.322, 5.871, 10.063], [7.935, 7.34, 10.988], [6.609, 9.335, 10.606], [3.679, 10.112, 8.325], [10.27, 10.38, 7.342], [7.262, 10.332, 9.564], [9.988, 9.17, 8.355], [6.169, 7.696, 6.942], [6.127, 0.39, 8.507], [6.463, 7.6, 10.181], [6.038, 3.308, 12.141], [9.416, 6.224, 5.584], [9.2, 7.764, 6.079], [9.496, 3.287, 10.096], [1.824, 5.935, 14.442], [4.735, 7.198, 13.118], [2.214, 6.934, 9.499], [1.498, 8.152, 10.274], [8.571, 9.499, 9.032], [10.389, 3.931, 8.881], [4.871, 7.704, 10.664], [7.726, 1.27, 10.223], [5.534, 3.456, 10.637], [3.912, 4.915, 9.23], [0.085, 7.837, 11.024], [9.216, 4.729, 6.238], [3.746, 9.859, 6.705], [6.428, 7.874, 8.565], [5.076, 3.48, 6.076], [2.205, 9.547, 6.164], [0.645, 10.102, 6.008], [0.906, 2.618, 6.339], [0.977, 9.071, 8.976], [0.717, 1.18, 5.536], [2.711, 5.383, 11.58], [3.995, 2.358, 6.605], [5.842, 6.102, 6.643], [2.51, 2.918, 6.213], [4.596, 0.791, 8.988], [4.34, 0.88, 10.545], [0.59, 2.769, 7.959], [10.373, 3.712, 5.662], [2.59, 8.538, 11.476], [10.183, 8.895, 5.313], [6.722, 7.62, 16.388], [9.427, 8.481, 18.704], [5.62, 4.585, 13.058], [9.723, 4.653, 22.865], [7.15, 6.054, 14.358], [4.162, 4.678, 19.494], [4.706, 5.946, 15.324], [0.974, 0.518, 23.158], [6.223, 8.426, 24.254], [2.719, 3.18, 24.257], [6.223, 9.9, 22.865], [1.024, 8.606, 20.543], [8.384, 4.902, 19.145], [6.222, 1.928, 22.672], [3.985, 5.165, 17.486], [2.748, 0.583, 18.934], [4.471, 1.883, 24.63], [0.973, 1.888, 24.63], [4.469, 0.679, 20.92], [6.1, 2.065, 20.492], [9.723, 3.182, 24.257], [2.724, 9.903, 22.871], [9.62, 2.008, 20.485], [6.22, 3.178, 24.256], [8.012, 5.995, 20.79], [0.973, 7.136, 24.63], [9.726, 8.431, 24.259], [5.027, 6.872, 17.282], [2.723, 1.93, 22.671], [8.018, 8.548, 20.795], [4.473, 0.516, 23.156], [4.47, 5.764, 23.15], [7.966, 9.988, 19.32], [6.226, 7.176, 22.668], [1.223, 4.782, 17.321], [7.969, 1.883, 24.628], [2.082, 0.792, 16.971], [5.96, 5.968, 18.965], [2.791, 1.887, 20.545], [7.974, 7.133, 24.624], [0.972, 5.769, 23.154], [6.209, 7.391, 20.498], [0.969, 4.33, 24.683], [8.022, 5.4, 17.122], [9.274, 3.62, 14.918], [5.208, 2.99, 18.626], [4.471, 4.324, 24.678], [9.893, 7.482, 20.571], [10.08, 6.106, 18.976], [9.729, 1.932, 22.673], [2.724, 8.428, 24.257], [0.797, 10.261, 13.139], [7.752, 3.29, 12.063], [6.317, 8.616, 18.859], [7.903, 0.824, 21.048], [7.971, 4.326, 24.679], [3.902, 8.369, 17.738], [9.725, 9.903, 22.87], [6.283, 0.63, 19.051], [7.721, 3.244, 20.047], [6.222, 4.65, 22.865], [4.601, 9.908, 18.931], [2.286, 3.631, 19.562], [4.474, 7.131, 24.623], [2.722, 7.18, 22.67], [9.734, 7.182, 22.671], [8.409, 10.04, 17.035], [7.972, 5.765, 23.152], [0.953, 1.262, 21.036], [2.72, 4.652, 22.868], [7.973, 0.514, 23.157], [4.475, 9.573, 24.682], [7.971, 9.575, 24.682], [0.975, 9.578, 24.687], [2.596, 7.461, 20.672], [1.06, 4.974, 18.925], [0.381, 4.303, 12.692], [5.681, 2.772, 15.857], [10.073, 2.144, 15.14], [4.467, 3.251, 20.934], [0.923, 6.054, 21.114], [2.509, 0.267, 15.125], [10.126, 3.753, 19.464], [4.728, 2.281, 17.03], [4.454, 6.022, 21.034], [9.671, 9.002, 17.082], [8.959, 9.265, 12.57], [7.918, 6.595, 15.904], [4.441, 0.558, 17.078], [0.939, 2.118, 14.115], [2.967, 1.252, 12.673], [0.702, 9.721, 16.947], [9.345, 7.586, 15.956], [9.048, 4.778, 13.18], [1.935, 4.898, 13.113], [2.934, 4.716, 15.777], [5.535, 1.855, 12.672], [9.518, 0.742, 19.081], [9.23, 0.717, 14.477], [2.481, 6.115, 19.177], [4.35, 8.514, 20.482]]}, "structure_after_r2SCAN": {"cell_angstrom": [10.5, 10.5, 30.0], "elements": "Si Si Si O O Si O Si O O O O O Si O Si O Si O O O Si O O Si O O O O O Si Si Si O Si Si O Si O O O O Si O Si O O O O O Si Si O O O Si Si O O O Si O O Si O O O O O O O O O O Hf O Hf Hf Hf O O Hf O O O O O O Hf Hf O Hf Hf O O Hf Hf O O Hf Hf Hf O O O Hf O Hf O Hf Hf O O O O O Hf O O Hf O O O O O O O O O O Hf O O O O O Hf O O Hf O O O Hf V O O V O O O O V O V O V O O O O O Sc V Sc O O O O O", "tags": "01111111100001010101110111110010001100111110011111000000000100001001011121112222112112211221212212122121211122121112112211112121121122212122222111111111111111111111111111", "positions_angstrom": [[6.223, 4.49, 6.682], [5.498, 4.608, 9.469], [8.602, 2.293, 10.966], [2.783, 3.814, 13.82], [9.338, 6.684, 13.028], [2.538, 5.436, 9.879], [1.145, 4.672, 9.55], [1.788, 0.753, 13.69], [2.633, 2.732, 16.567], [4.187, 0.811, 6.031], [7.568, 8.087, 6.133], [6.368, 3.982, 8.21], [7.666, 4.291, 5.934], [5.31, 5.915, 13.857], [9.73, 7.758, 7.614], [4.404, 0.725, 12.143], [4.166, 2.169, 8.225], [9.658, 0.096, 12.873], [9.373, 4.705, 7.868], [9.534, 1.406, 11.932], [4.597, 9.684, 12.605], [4.119, 8.256, 11.947], [4.89, 8.663, 6.486], [-0.046, 1.947, 16.555], [9.184, 7.754, 11.821], [6.279, 5.844, 10.073], [7.933, 7.272, 10.951], [6.62, 9.311, 10.61], [3.679, 10.112, 8.325], [10.27, 10.38, 7.342], [7.252, 10.311, 9.556], [9.988, 9.17, 8.355], [6.169, 7.696, 6.942], [6.127, 0.39, 8.507], [6.455, 7.578, 10.172], [5.971, 3.268, 12.099], [9.416, 6.224, 5.584], [9.2, 7.764, 6.079], [9.47, 3.316, 10.09], [1.649, 5.919, 14.353], [4.548, 7.134, 13.124], [2.233, 6.947, 9.437], [1.49, 8.132, 10.239], [8.571, 9.499, 9.032], [10.389, 3.931, 8.881], [4.875, 7.687, 10.689], [7.684, 1.269, 10.199], [5.454, 3.428, 10.606], [3.892, 4.904, 9.178], [0.09, 7.744, 10.989], [9.216, 4.729, 6.238], [3.746, 9.859, 6.705], [6.428, 7.874, 8.565], [5.076, 3.48, 6.076], [2.205, 9.547, 6.164], [0.645, 10.102, 6.008], [0.906, 2.618, 6.339], [0.977, 9.071, 8.976], [0.717, 1.18, 5.536], [2.674, 5.414, 11.528], [3.995, 2.358, 6.605], [5.842, 6.102, 6.643], [2.51, 2.918, 6.213], [4.596, 0.791, 8.988], [4.31, 0.845, 10.552], [0.59, 2.769, 7.959], [10.373, 3.712, 5.662], [2.558, 8.521, 11.451], [10.183, 8.895, 5.313], [6.312, 7.704, 16.243], [8.87, 8.538, 18.684], [5.502, 4.513, 13.038], [9.062, 4.7, 22.814], [6.952, 6.093, 14.274], [3.514, 4.692, 19.424], [4.529, 5.818, 15.298], [0.313, 0.565, 23.107], [5.562, 8.474, 24.204], [2.058, 3.227, 24.206], [5.562, 9.948, 22.814], [0.406, 8.615, 20.5], [7.704, 4.931, 19.123], [5.561, 1.975, 22.621], [3.486, 5.288, 17.448], [2.196, 0.578, 18.864], [3.81, 1.93, 24.579], [0.312, 1.936, 24.579], [3.834, 0.7, 20.902], [5.456, 2.067, 20.444], [9.061, 3.229, 24.206], [2.063, 9.95, 22.82], [8.961, 2.047, 20.43], [5.558, 3.226, 24.206], [7.395, 6.021, 20.797], [0.312, 7.184, 24.58], [9.065, 8.478, 24.208], [4.671, 6.909, 17.241], [2.062, 1.978, 22.621], [7.377, 8.572, 20.738], [3.811, 0.564, 23.106], [3.809, 5.812, 23.099], [7.366, 10.0, 19.247], [5.565, 7.224, 22.617], [0.604, 4.761, 17.269], [7.307, 1.931, 24.577], [1.646, 0.786, 16.874], [5.479, 5.926, 18.969], [2.148, 1.883, 20.478], [7.312, 7.181, 24.573], [0.311, 5.817, 23.103], [5.61, 7.394, 20.46], [0.308, 4.378, 24.632], [7.457, 5.441, 17.077], [9.078, 3.607, 14.706], [4.65, 3.02, 18.588], [3.81, 4.372, 24.627], [9.271, 7.495, 20.522], [9.42, 6.114, 18.93], [9.068, 1.98, 22.622], [2.062, 8.476, 24.206], [0.742, 10.275, 12.948], [7.673, 3.299, 11.997], [5.741, 8.547, 18.751], [7.259, 0.834, 20.993], [7.31, 4.373, 24.628], [3.421, 8.336, 17.601], [9.064, 9.95, 22.819], [5.659, 0.603, 19.004], [7.081, 3.265, 20.053], [5.561, 4.697, 22.814], [4.009, 9.861, 18.833], [1.658, 3.613, 19.47], [3.813, 7.179, 24.573], [2.06, 7.227, 22.619], [9.072, 7.23, 22.62], [7.906, 10.055, 16.936], [7.31, 5.812, 23.102], [0.303, 1.286, 20.974], [2.058, 4.7, 22.817], [7.311, 0.562, 23.106], [3.814, 9.62, 24.631], [7.31, 9.622, 24.632], [0.314, 9.626, 24.636], [1.962, 7.453, 20.609], [0.406, 4.962, 18.844], [0.278, 4.297, 12.556], [5.302, 2.723, 15.876], [9.886, 2.15, 14.973], [3.814, 3.258, 20.86], [0.278, 6.079, 21.071], [2.184, 0.14, 15.108], [9.466, 3.756, 19.387], [4.285, 2.252, 17.002], [3.809, 6.034, 20.963], [9.193, 9.058, 17.065], [8.917, 9.264, 12.427], [7.527, 6.65, 15.867], [3.931, 0.537, 17.03], [0.837, 2.097, 14.06], [2.985, 1.214, 12.758], [0.231, 9.769, 16.956], [8.971, 7.604, 15.979], [8.944, 4.832, 13.033], [1.809, 4.909, 12.99], [2.688, 4.727, 15.652], [5.53, 1.807, 12.654], [8.862, 0.794, 19.015], [9.149, 0.658, 14.358], [1.833, 6.098, 19.125], [3.728, 8.508, 20.389]]}, "run_times": ["melt and quench of 2 cells with the learned potential PET-MAD, 64 runs (170 atoms): 3,135 to 6,532 s each on 4 vCPUs (AMD EPYC).", "r²SCAN relaxation, 127 runs (170 atoms): 95 to 1,466 s each on 16 vCPUs (AMD EPYC, Intel Xeon).", "HSE06 single point, 4 runs (170 atoms): 606 to 835 s each on 16 vCPUs (AMD EPYC)."]}